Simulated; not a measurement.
{"material": "amorphous Hf₀.₇Al₀.₃O₁.₅₉N₀.₁₈ on SiGe", "family": "amorphous insulators on silicon, germanium and other cubic channels", "design": {"channel": "SiGe", "host": "Hf", "guest": "Al", "share": 0.3, "nitrogen": 0.1}, "what": "one cell of amorphous Hf₀.₇Al₀.₃O₁.₅₉N₀.₁₈", "formula": "Al12Hf28N8O62", "method": "Quenched from the melt with the learned potential PET-MAD, which also gave the vibrations, and relaxed with its cell in r²SCAN (our DFT code). The gap with vibrations is from one snapshot, so its difference from the gap at rest is noisy. A gap is at Γ. It passes over one filled level for every 20 anions, and up to as many empty ones that are spread over fewer than ten atoms. The optical permittivity is from r²SCAN in VASP.", "check_against_measurements": {"summary": "This method failed its check, against internal photoemission from one group on 12 channels and photoemission from seven groups on silicon. Between channels, a change in the insulator's conduction edge over the channel's valence edge was 0.68 eV off (root mean square), where 0.5 was allowed and predicting no change gives 0.70. A change of insulator was 0.69 eV off for electrons, against 0.64, and 0.87 for holes, against 0.92. Without silica, both were about twice as far off as predicting no change. Against internal photoemission, the conduction edges of insulators other than silica lay 0.5 eV too low on silicon, on average, and 0.5 eV too high on germanium. Barriers for holes were 0.7 eV too high on average, and Al₂O₃'s and HfO₂'s on silicon 0.9 to 2.3 eV too high. Nine of the alloy channels weren't compared, SiGe among them. The channel's gap, which the barrier for electrons subtracts, is unchecked, as are the density, the permittivity and the bonds.", "properties": {}}, "caveats": ["By our own rule, a cell is partly crystallised if its cations' strongest Bragg peak is over half a perfect crystal's. Glassy ones have 0.15 to 0.4 of it, and some lie between.", "The hybrid's gaps of these glasses can miss those of real films by about 2 eV either way. Silica's is 9.9 eV against a measured 8.9 (Afanas'ev and Stesmans, 2000)."], "quench_ps": 13.8, "partly_crystallised": false, "density_g_cm3": 7.493, "optical_permittivity_zz": 4.007, "gap_ev": {"r2scan": 3.81, "hse06": 4.759, "dielectric_dependent_pbe0": 5.506, "dielectric_dependent_pbe0_with_vibrations": 5.302}, "cations": {"Al": {"anions_around": 4.417, "median_bond_angstrom": 1.809}, "Hf": {"anions_around": 6.071, "median_bond_angstrom": 2.111}}, "largest_force_left_ev_angstrom": 0.039, "structure_from_learned_potential": {"lattice_angstrom": [[11.257, 0.0, 0.0], [0.0, 11.257, 0.0], [0.0, 0.0, 11.257]], "sites_fractional": [["Hf", 0.8736, 0.4605, 0.5589], ["O", 0.0403, 0.6862, 0.1878], ["O", 0.0414, 0.098, 0.4993], ["Hf", 0.2358, 0.2937, 0.1613], ["Al", 0.0204, 0.8131, 0.2803], ["Hf", 0.0307, 0.1753, 0.6623], ["O", 0.1794, 0.4524, 0.1352], ["Hf", 0.1009, 0.0898, 0.9928], ["Hf", 0.3079, 0.7386, 0.3862], ["O", 0.8784, 0.3476, 0.242], ["Al", 0.7686, 0.4687, 0.2684], ["O", 0.7109, 0.3961, 0.6042], ["O", 0.9015, 0.0773, 0.3012], ["Al", 0.8506, 0.8777, 0.6412], ["Hf", 0.3552, 0.8709, 0.6653], ["Al", 0.1592, 0.602, 0.1362], ["O", 0.1745, 0.2611, 0.9797], ["O", 0.1176, 0.2542, 0.2829], ["Hf", 0.076, 0.9097, 0.8015], ["O", 0.6664, 0.7949, 0.7731], ["O", 0.9483, 0.4205, 0.9602], ["O", 0.7909, 0.2241, 0.4419], ["N", 0.2205, 0.7572, 0.7406], ["Hf", 0.2422, 0.6263, 0.8594], ["O", 0.6634, 0.8707, 0.3999], ["O", 0.7631, 0.9659, 0.9872], ["Al", 0.6239, 0.0421, 0.6536], ["O", 0.0109, 0.8771, 0.6121], ["O", 0.4883, 0.4095, 0.5065], ["O", 0.4147, 0.0328, 0.2605], ["O", 0.5079, 0.9569, 0.5979], ["O", 0.1582, 0.753, 0.4885], ["N", 0.1607, 0.9003, 0.3013], ["O", 0.5311, 0.3345, 0.8193], ["Hf", 0.5562, 0.1927, 0.9469], ["Hf", 0.4941, 0.9486, 0.4116], ["O", 0.408, 0.3245, 0.027], ["O", 0.7595, 0.9922, 0.5778], ["O", 0.7168, 0.4422, 0.1061], ["O", 0.8165, 0.7314, 0.5938], ["Hf", 0.5275, 0.3913, 0.1609], ["O", 0.8577, 0.2029, 0.7135], ["O", 0.2168, 0.9816, 0.9011], ["N", 0.7364, 0.2545, 0.9248], ["Hf", 0.0723, 0.7009, 0.6379], ["Hf", 0.8504, 0.317, 0.0541], ["O", 0.8608, 0.6672, 0.9949], ["O", 0.2257, 0.101, 0.1274], ["Hf", 0.6154, 0.9054, 0.9002], ["O", 0.6338, 0.6376, 0.5175], ["Al", 0.4856, 0.5865, 0.5354], ["O", 0.1082, 0.5318, 0.7599], ["O", 0.8764, 0.9366, 0.7808], ["Al", 0.5467, 0.0766, 0.185], ["O", 0.8263, 0.5266, 0.4074], ["O", 0.9157, 0.803, 0.3948], ["Hf", 0.7478, 0.0447, 0.3999], ["O", 0.0292, 0.897, 0.9826], ["O", 0.031, 0.555, 0.5491], ["N", 0.9275, 0.1437, 0.0438], ["O", 0.5159, 0.5702, 0.6924], ["N", 0.6459, 0.0729, 0.8125], ["O", 0.3836, 0.3504, 0.2661], ["Hf", 0.8453, 0.0081, 0.1376], ["N", 0.5811, 0.1146, 0.3995], ["O", 0.1077, 0.6415, 0.9828], ["O", 0.6321, 0.5609, 0.8854], ["O", 0.449, 0.8055, 0.2967], ["O", 0.5148, 0.0271, 0.027], ["Hf", 0.6864, 0.6225, 0.0539], ["Hf", 0.7604, 0.7165, 0.4038], ["Hf", 0.6871, 0.6411, 0.6992], ["Hf", 0.9673, 0.2339, 0.3679], ["O", 0.7392, 0.6325, 0.2361], ["O", 0.3404, 0.4705, 0.8261], ["Al", 0.3656, 0.985, 0.9472], ["Hf", 0.3019, 0.2925, 0.8658], ["O", 0.322, 0.9212, 0.4717], ["Al", 0.9791, 0.7627, 0.0529], ["O", 0.9123, 0.853, 0.1687], ["Al", 0.2753, 0.9727, 0.204], ["O", 0.1787, 0.2793, 0.7182], ["O", 0.5204, 0.5664, 0.126], ["O", 0.2797, 0.6691, 0.2105], ["Al", 0.3711, 0.4231, 0.4049], ["Hf", 0.6969, 0.281, 0.7422], ["O", 0.9881, 0.7354, 0.7944], ["Hf", 0.9562, 0.5692, 0.8691], ["O", 0.5933, 0.7777, 0.0398], ["N", 0.9961, 0.3264, 0.5472], ["O", 0.6882, 0.0147, 0.2164], ["O", 0.3685, 0.6681, 0.9662], ["O", 0.3885, 0.5771, 0.4034], ["O", 0.4393, 0.8993, 0.8329], ["O", 0.3885, 0.1407, 0.8756], ["Hf", 0.619, 0.2865, 0.4643], ["O", 0.338, 0.8896, 0.0812], ["O", 0.5864, 0.2193, 0.1286], ["O", 0.6312, 0.3939, 0.3118], ["Hf", 0.1382, 0.943, 0.4861], ["Hf", 0.1408, 0.4183, 0.6057], ["Al", 0.5013, 0.4903, 0.8245], ["O", 0.8425, 0.5354, 0.7315], ["O", 0.2409, 0.3948, 0.4749], ["O", 0.6009, 0.1939, 0.6216], ["Hf", 0.8426, 0.0902, 0.8701], ["O", 0.2084, 0.981, 0.6562], ["N", 0.0321, 0.093, 0.8226], ["O", 0.4034, 0.7308, 0.5552], ["Hf", 0.4256, 0.7336, 0.1189]]}, "structure_after_r2scan": {"lattice_angstrom": [[11.175, 0.046, -0.005], [0.046, 11.288, -0.099], [-0.005, -0.099, 11.29]], "sites_fractional": [["Hf", 0.8699, 0.4573, 0.5613], ["O", 0.041, 0.6862, 0.189], ["O", 0.043, 0.098, 0.4972], ["Hf", 0.2387, 0.2966, 0.1606], ["Al", 0.019, 0.8147, 0.2798], ["Hf", 0.0327, 0.1727, 0.6622], ["O", 0.1812, 0.4543, 0.135], ["Hf", 0.1054, 0.1024, 0.9875], ["Hf", 0.3088, 0.7343, 0.3868], ["O", 0.8778, 0.3467, 0.2429], ["Al", 0.7696, 0.4687, 0.2704], ["O", 0.7103, 0.3858, 0.6041], ["O", 0.9088, 0.0745, 0.2981], ["Al", 0.8495, 0.8784, 0.6419], ["Hf", 0.3533, 0.8715, 0.666], ["Al", 0.1607, 0.6033, 0.1343], ["O", 0.1807, 0.2676, 0.9769], ["O", 0.1196, 0.2583, 0.2809], ["Hf", 0.073, 0.9057, 0.8077], ["O", 0.6643, 0.7985, 0.7716], ["O", 0.944, 0.4198, 0.9583], ["O", 0.792, 0.2182, 0.4387], ["N", 0.2149, 0.7595, 0.7378], ["Hf", 0.2394, 0.6294, 0.8567], ["O", 0.6639, 0.8685, 0.3971], ["O", 0.7629, 0.97, 0.9856], ["Al", 0.6235, 0.038, 0.6527], ["O", 0.0101, 0.8803, 0.6137], ["O", 0.4881, 0.4066, 0.5072], ["O", 0.4136, 0.0312, 0.2628], ["O", 0.5074, 0.9547, 0.5946], ["O", 0.1545, 0.7498, 0.484], ["N", 0.1584, 0.9045, 0.2998], ["O", 0.523, 0.3309, 0.8165], ["Hf", 0.5529, 0.1926, 0.9557], ["Hf", 0.4932, 0.945, 0.4101], ["O", 0.4157, 0.3288, 0.026], ["O", 0.7592, 0.9897, 0.5751], ["O", 0.7153, 0.4438, 0.1083], ["O", 0.8235, 0.7296, 0.5951], ["Hf", 0.5287, 0.3968, 0.1633], ["O", 0.8582, 0.2038, 0.7155], ["O", 0.2137, 0.978, 0.9056], ["N", 0.7316, 0.2543, 0.9272], ["Hf", 0.064, 0.7039, 0.6323], ["Hf", 0.8486, 0.3177, 0.0537], ["O", 0.8592, 0.6662, 0.995], ["O", 0.2295, 0.105, 0.1253], ["Hf", 0.6142, 0.9094, 0.9027], ["O", 0.6359, 0.6395, 0.5205], ["Al", 0.4875, 0.5851, 0.5358], ["O", 0.1077, 0.5276, 0.7632], ["O", 0.8737, 0.9355, 0.7821], ["Al", 0.5538, 0.0885, 0.2101], ["O", 0.8265, 0.5249, 0.4103], ["O", 0.9159, 0.8083, 0.3968], ["Hf", 0.7546, 0.0399, 0.3953], ["O", 0.021, 0.8961, 0.9848], ["O", 0.0268, 0.5515, 0.5531], ["N", 0.9306, 0.1466, 0.0414], ["O", 0.519, 0.567, 0.6916], ["N", 0.6452, 0.0753, 0.8097], ["O", 0.3845, 0.3501, 0.2668], ["Hf", 0.8533, 0.0069, 0.1324], ["N", 0.5832, 0.1123, 0.3862], ["O", 0.1053, 0.6431, 0.9829], ["O", 0.6311, 0.5604, 0.8873], ["O", 0.4493, 0.8031, 0.2975], ["O", 0.5149, 0.0284, 0.0254], ["Hf", 0.6867, 0.6236, 0.0556], ["Hf", 0.7632, 0.7155, 0.4053], ["Hf", 0.687, 0.6438, 0.701], ["Hf", 0.9699, 0.2323, 0.3666], ["O", 0.742, 0.6314, 0.2387], ["O", 0.341, 0.475, 0.8258], ["Al", 0.3649, 0.9866, 0.9497], ["Hf", 0.308, 0.2961, 0.8601], ["O", 0.3219, 0.9139, 0.4708], ["Al", 0.978, 0.7601, 0.0539], ["O", 0.9073, 0.8485, 0.1703], ["Al", 0.2737, 0.976, 0.2035], ["O", 0.1817, 0.2781, 0.717], ["O", 0.5204, 0.5712, 0.1281], ["O", 0.2806, 0.6698, 0.2105], ["Al", 0.3715, 0.4235, 0.4054], ["Hf", 0.6899, 0.2723, 0.7424], ["O", 0.9849, 0.7328, 0.7935], ["Hf", 0.9555, 0.5672, 0.8683], ["O", 0.5939, 0.7785, 0.0387], ["N", 0.9957, 0.3241, 0.5473], ["O", 0.6967, 0.016, 0.2134], ["O", 0.3615, 0.6712, 0.9687], ["O", 0.3959, 0.5752, 0.3999], ["O", 0.4369, 0.9004, 0.8321], ["O", 0.3847, 0.1402, 0.8785], ["Hf", 0.6201, 0.2832, 0.4625], ["O", 0.3386, 0.8921, 0.082], ["O", 0.5861, 0.2216, 0.1357], ["O", 0.6325, 0.3952, 0.3146], ["Hf", 0.1371, 0.941, 0.4851], ["Hf", 0.1392, 0.4172, 0.6078], ["Al", 0.5023, 0.4892, 0.823], ["O", 0.8397, 0.535, 0.7318], ["O", 0.2405, 0.4025, 0.4764], ["O", 0.5993, 0.1867, 0.6137], ["Hf", 0.8433, 0.0915, 0.8694], ["O", 0.2109, 0.9842, 0.6524], ["N", 0.0325, 0.0909, 0.8203], ["O", 0.4009, 0.7256, 0.5575], ["Hf", 0.4259, 0.737, 0.1189]]}, "run_times": ["r²SCAN and HSE06 on the channel's crystal in our DFT code (8 atoms): 40 s on 16 vCPUs (AMD EPYC).", "melt, quench and vibrations of the glass with PET-MAD, 6 runs (110 atoms): 923 to 3,833 s each on 4 vCPUs (AMD EPYC, Intel Xeon).", "r²SCAN relaxation of the glass in our DFT code, 6 runs (110 atoms): 188 to 719 s each on 16 vCPUs (AMD EPYC, Intel Xeon).", "levels of the glass in our DFT code, once with HSE06 and twice with dielectric-dependent PBE0, 6 runs (110 atoms): 466 to 1,047 s each on 16 vCPUs (AMD EPYC, Intel Xeon).", "melt and quench of the insulator on the channel with PET-MAD, 10 runs (225 atoms): 589 to 947 s each on 16 vCPUs (AMD EPYC, Intel Xeon).", "r²SCAN relaxation of the stack in our DFT code, 10 runs (225 atoms): 193 to 536 s each on 16 vCPUs (AMD EPYC, Intel Xeon)."]}